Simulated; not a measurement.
{"formula": "Na3Y(BO3)2", "space_group": "P2_1/c", "property": "band gap", "method": {"name": "HSE06, without phonons or spin–orbit coupling, but for the values that name the coupling", "program": "dft", "known_error": "In our tests on crystals other than halides to which it gave 4 to 6 eV, HSE06 missed 14 measured band gaps by 0.4 eV on average, nearly always too narrow, and 28 edges of absorption by as much, either way."}, "values": {"band_gap_eV": 5.57, "gap_type": "direct", "valence_top_at": "Γ", "conduction_bottom_at": "Γ", "least_direct_gap_eV": 5.57, "band_gap_with_spin_orbit_eV": 5.57}, "structure": {"cell": {"a": 6.47, "b": 8.485, "c": 11.991, "beta": 118.19}, "sites": [["Na", "4e", 0.0595, 0.203, 0.0699], ["Na", "4e", 0.3297, 0.5559, 0.1134], ["Na", "4e", 0.3987, 0.7001, 0.383], ["Y", "4e", 0.0958, 0.1274, 0.8279], ["B", "4e", 0.1703, 0.0574, 0.3797], ["B", "4e", 0.3626, 0.5882, 0.6241], ["O", "4e", 0.0789, 0.1159, 0.2561], ["O", "4e", 0.1426, 0.5999, 0.8936], ["O", "4e", 0.2358, 0.6914, 0.6577], ["O", "4e", 0.2529, 0.5082, 0.5102], ["O", "4e", 0.2697, 0.1637, 0.4768], ["O", "4e", 0.401, 0.064, 0.7972]], "relaxed_in": "r²SCAN", "starting_structure": "a measured one from the Crystallography Open Database"}, "ground_state": {"method": "r²SCAN", "program": "dft", "energy_above_hull_meV_per_atom": 0, "band_gap_eV": 4.47, "magnetic_order": "none"}, "notes_on_the_results": {"notes": ["Spin–orbit coupling doesn't change the gap in r²SCAN on this structure, and so is taken not to change HSE06's."]}, "run_times": {"this_property": ["HSE06 single point with band energies (48 atoms, 12 k-points, bands at 6 k-points): 39 s on 16 vCPUs (AMD EPYC).", "r²SCAN+SOC single point with band energies (48 atoms, 24 k-points, with a search for the band edges over many further k-points): 38 s on 16 vCPUs (AMD EPYC).", "Together these used 21 vCPU-minutes.", "Of these, the runs added for a study of the band edges with spin–orbit coupling (methods run: r²SCAN+SOC) used 10 vCPU-minutes.", "A calculation may also rest on runs that weren't added for it."]}}